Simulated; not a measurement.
{"material": "amorphous SiO₂/largely crystalline HfO₂ with an oxide layer of 50% Ca and 50% Ta", "family": "dipole layers between amorphous silica and largely crystalline hafnia", "design": {"dopant": "Ta", "codopant": "Ca", "share": 50}, "added_cations_1e14_per_cm2": {"Ca": 3.63, "Ta": 3.63}, "method": "Learned potentials made this structure. NEP89 quenched the two films, and PET-MAD relaxed them, and then, with every mass set to 25 u, melted the middle of the stack at 5000 K, held it at 3200 K for 4.5 ps, cooled it to 1400 K in 9 ps and then to 100 K, and relaxed it. r²SCAN at 500 eV (PAW, Γ point, dipole correction) then relaxed it for up to 12 steps, towards 0.12 eV/Å. Atoms tagged 0 stayed where the potentials put them, and those tagged 2 moved as one body. The undoped stacks' and crystalline oxides' values were calculated beforehand in the DFT code, with the same PAW files. A threshold shift is the vacuum step of a blank, which is the same stack with a layer of HfO₂, less this stack's.", "check_against_measurements": "This method missed its check: for six elements, differences between mean shifts were 0.32 V off, where 0.25 was allowed and predicting no change gives 0.44. That supports a large change's direction, and not its size. The other quantities are unchecked. No measured shift was compared for Ca.", "limits": "There is no silicon channel, gate metal or fixed charge, and the layer was put at the interface by hand. The potentials have no explicit long-range electrostatics. PET-MAD's energies favour large dipoles more than r²SCAN's do, so it probably exaggerates differences between layers. The slab's free faces can set its gap. The melt's height is fixed by an assumed volume for each oxide, which the added thickness mostly repeats.", "note": "This is one small glass. Its step scatters from glass to glass by 0.6 to 1.2 V, depending on the layer, so only the mean of many is a prediction. A state's shares are as the DFT code divides it among the atoms, and another division would give other shares.", "zero_of_the_shifts": "The blank only adds HfO₂ to HfO₂, which should shift nothing, yet its vacuum step lies 0.26 ± 0.05 V from that of the stack with no layer, for an unknown cause. So the zero of these shifts is unsure by about that much, and those from the blank were mostly more negative than the measured ones.", "threshold_shift_of_all_cells_V": {"mean": -0.554, "standard_error": 0.076, "cells": 128, "mean_from_the_stack_with_no_layer": -0.289}, "r2SCAN": {"vacuum_step_hafnia_less_silica_eV": -0.146, "slab_gap_eV": 3.442, "highest_filled_state_shares": {"O": 0.95, "Si": 0.0, "Hf": 0.05, "Ca": 0.0, "Ta": 0.0}, "lowest_empty_state_shares": {"O": 0.38, "Si": 0.01, "Hf": 0.09, "Ca": 0.01, "Ta": 0.52}, "threshold_shift_V": -1.494, "largest_force_left_eV_per_angstrom": 0.083, "dopants": {"Ca": {"effective_coordination_number": 4.8, "oxygen_bond_angstrom": 2.396, "share_of_its_oxygens_on_Si": 0.53, "share_of_its_oxygens_on_Hf": 0.53}, "Ta": {"effective_coordination_number": 5.3, "oxygen_bond_angstrom": 1.96, "share_of_its_oxygens_on_Si": 0.25, "share_of_its_oxygens_on_Hf": 0.65}}, "Si_O_Si_bridges": 42, "oxygens_on_one_Si": 12, "O_O_bonds": 0}, "HSE06_on_that_structure": {"vacuum_step_hafnia_less_silica_eV": -0.198, "slab_gap_eV": 4.534}, "structure_from_the_learned_potentials": {"cell_angstrom": [10.5, 10.5, 29.0], "elements": "O O Si O Si O Si O O O O Si O Si O O Si O O O O O O Si O O O O Si O O O Si Si Si O O Si O O Si O Si O O Si Si O O Si O Si Si O Si Si O O O O O O O O O O O Si O O Si Si O O Hf Hf O O O Hf Hf O O O O Hf Hf O Hf O Hf Hf O O O O O O O Hf Hf O O O O O O O O O Hf Hf O O O Hf Hf O O Hf O Hf O O O O Hf O Hf Hf O Hf Hf O O O O O Hf O Hf O O O O O Ca O O Ca O Ta O O O Ca O O O O Ta O Ta O Ca Ta", "tags": "0000110011101101010100000011000010000101101100111010111101000110010010101112212211121221222121112122111121111221121212222122211122211222121212211111111111111111111111", "positions_angstrom": [[2.664, 7.051, 7.375], [5.564, 3.476, 7.847], [6.219, 0.589, 6.877], [2.446, 10.055, 8.787], [5.271, 4.15, 11.611], [9.838, 0.017, 9.267], [6.163, 3.412, 6.346], [1.375, 8.033, 5.342], [7.886, 9.371, 12.563], [6.85, 6.692, 9.96], [9.83, 7.126, 12.171], [8.824, 4.387, 7.164], [2.243, 0.898, 13.704], [1.717, 10.011, 14.29], [7.292, 1.156, 7.989], [2.097, 4.111, 12.347], [5.41, 6.345, 5.853], [4.163, 7.117, 9.717], [6.736, 7.254, 5.543], [8.034, 1.991, 13.261], [0.376, 8.959, 7.594], [8.032, 5.595, 7.844], [9.531, 3.603, 8.404], [0.558, 3.048, 8.426], [3.46, 4.846, 8.425], [6.916, 9.828, 6.142], [0.477, 9.28, 13.564], [7.392, 9.811, 9.961], [0.179, 8.973, 5.996], [4.008, 6.889, 5.159], [3.392, 2.081, 8.447], [5.607, 4.732, 5.529], [0.933, 4.253, 11.183], [7.649, 8.38, 6.334], [3.836, 6.4, 8.302], [9.908, 4.815, 6.024], [5.872, 1.86, 5.88], [7.333, 1.962, 11.769], [5.21, 6.528, 7.451], [0.815, 8.508, 10.224], [7.22, 2.423, 14.679], [7.77, 8.082, 7.945], [5.467, 7.08, 10.686], [9.423, 6.874, 9.604], [9.162, 8.438, 5.697], [3.307, 0.58, 7.824], [8.018, 6.817, 8.869], [6.778, 3.506, 11.61], [2.235, 6.375, 14.034], [0.934, 4.253, 5.918], [3.836, 0.015, 17.777], [4.21, 3.451, 8.71], [8.249, 0.544, 9.3], [6.229, 0.74, 11.79], [0.762, 9.61, 9.004], [6.755, 9.709, 11.456], [0.987, 2.714, 5.297], [4.554, 3.538, 10.31], [1.383, 4.032, 7.448], [1.86, 5.415, 5.285], [4.829, 0.07, 7.573], [1.158, 3.21, 9.923], [8.277, 1.698, 10.476], [2.594, 0.757, 6.369], [7.766, 3.491, 6.365], [6.07, 1.422, 15.169], [0.278, 0.039, 5.489], [2.464, 6.873, 5.755], [5.633, 8.516, 11.435], [0.528, 1.597, 7.678], [0.059, 7.13, 10.717], [1.073, 1.298, 6.148], [4.937, 7.252, 20.022], [7.901, 6.77, 14.195], [3.773, 5.443, 19.727], [2.471, 8.745, 23.421], [1.0, 8.748, 22.027], [7.418, 4.704, 16.814], [8.971, 8.756, 21.82], [2.473, 1.743, 23.42], [9.26, 8.849, 19.67], [2.166, 4.541, 19.069], [9.554, 0.241, 17.908], [1.325, 10.496, 23.841], [5.108, 5.376, 18.154], [2.472, 5.241, 23.418], [10.389, 3.494, 22.305], [6.044, 1.878, 18.328], [7.726, 5.246, 23.405], [3.77, 6.994, 23.79], [5.135, 6.995, 22.315], [4.101, 1.532, 19.112], [3.769, 10.494, 23.796], [10.154, 6.934, 20.085], [2.015, 1.72, 19.112], [4.483, 5.928, 15.003], [8.972, 1.745, 21.823], [10.405, 3.471, 20.231], [1.004, 5.244, 22.022], [5.133, 10.495, 22.317], [6.411, 3.808, 18.556], [10.224, 0.017, 20.245], [4.548, 10.369, 20.148], [3.867, 7.904, 17.281], [3.717, 8.749, 21.835], [1.149, 7.844, 16.253], [2.495, 7.053, 19.529], [8.439, 3.334, 18.668], [10.112, 5.293, 17.846], [6.247, 8.746, 22.021], [5.136, 3.494, 22.314], [2.112, 3.727, 17.29], [2.243, 5.748, 16.805], [6.249, 1.743, 22.028], [9.704, 7.983, 17.872], [10.39, 6.996, 22.303], [6.35, 7.154, 18.572], [9.022, 6.998, 23.773], [6.579, 10.493, 23.839], [7.724, 8.747, 23.406], [8.975, 5.247, 21.82], [6.536, 5.899, 15.378], [1.325, 3.495, 23.841], [9.02, 10.498, 23.783], [3.721, 1.742, 21.834], [9.871, 4.321, 15.03], [1.016, 6.887, 18.182], [4.581, 3.803, 13.022], [7.727, 1.744, 23.41], [10.387, 10.498, 22.308], [3.769, 3.491, 23.79], [9.144, 8.379, 13.652], [0.113, 1.73, 19.224], [6.249, 5.246, 22.02], [6.58, 3.499, 23.836], [1.328, 6.993, 23.836], [1.414, 9.056, 18.494], [9.02, 3.497, 23.776], [3.408, 8.946, 19.079], [3.721, 5.241, 21.834], [9.256, 5.029, 19.716], [1.003, 1.746, 22.026], [6.581, 6.997, 23.834], [7.392, 8.829, 19.095], [7.39, 5.659, 19.412], [2.977, 9.0, 14.721], [7.284, 0.452, 17.11], [8.352, 2.242, 15.901], [10.147, 3.774, 12.0], [0.629, 2.546, 13.747], [5.288, 5.797, 11.689], [10.468, 9.474, 16.804], [9.1, 9.301, 15.528], [3.747, 2.722, 17.303], [0.27, 2.747, 17.29], [8.609, 4.947, 12.984], [1.009, 5.801, 10.661], [2.364, 3.574, 15.083], [6.942, 4.016, 14.418], [1.2, 0.045, 15.81], [9.229, 3.86, 16.673], [4.956, 3.592, 20.067], [3.116, 4.744, 13.871], [6.548, 7.388, 16.636], [3.868, 1.067, 15.665], [2.969, 7.306, 15.713]]}, "structure_after_r2SCAN": {"cell_angstrom": [10.5, 10.5, 29.0], "elements": "O O Si O Si O Si O O O O Si O Si O O Si O O O O O O Si O O O O Si O O O Si Si Si O O Si O O Si O Si O O Si Si O O Si O Si Si O Si Si O O O O O O O O O O O Si O O Si Si O O Hf Hf O O O Hf Hf O O O O Hf Hf O Hf O Hf Hf O O O O O O O Hf Hf O O O O O O O O O Hf Hf O O O Hf Hf O O Hf O Hf O O O O Hf O Hf Hf O Hf Hf O O O O O Hf O Hf O O O O O Ca O O Ca O Ta O O O Ca O O O O Ta O Ta O Ca Ta", "tags": "0000110011101101010100000011000010000101101100111010111101000110010010101112212211121221222121112122111121111221121212222122211122211222121212211111111111111111111111", "positions_angstrom": [[2.664, 7.051, 7.375], [5.564, 3.476, 7.847], [6.219, 0.589, 6.877], [2.446, 10.055, 8.787], [5.236, 4.149, 11.601], [9.846, 0.015, 9.261], [6.163, 3.412, 6.346], [1.375, 8.033, 5.342], [7.871, 9.435, 12.472], [6.833, 6.687, 9.95], [9.867, 7.114, 12.129], [8.824, 4.387, 7.164], [2.213, 1.004, 13.447], [1.679, 10.121, 14.033], [7.292, 1.156, 7.989], [2.067, 4.136, 12.267], [5.41, 6.345, 5.853], [4.149, 7.121, 9.712], [6.736, 7.254, 5.543], [7.983, 2.022, 13.181], [0.376, 8.959, 7.594], [8.032, 5.595, 7.844], [9.531, 3.603, 8.404], [0.558, 3.048, 8.426], [3.46, 4.846, 8.425], [6.916, 9.828, 6.142], [0.43, 9.396, 13.323], [7.374, 9.809, 9.901], [0.179, 8.973, 5.996], [4.008, 6.889, 5.159], [3.392, 2.081, 8.447], [5.607, 4.732, 5.529], [0.917, 4.273, 11.112], [7.649, 8.38, 6.334], [3.836, 6.4, 8.302], [9.908, 4.815, 6.024], [5.872, 1.86, 5.88], [7.3, 1.976, 11.692], [5.21, 6.528, 7.451], [0.836, 8.502, 10.199], [7.13, 2.528, 14.551], [7.77, 8.082, 7.945], [5.452, 7.085, 10.681], [9.411, 6.893, 9.593], [9.162, 8.438, 5.697], [3.307, 0.58, 7.824], [8.01, 6.817, 8.868], [6.74, 3.513, 11.518], [2.148, 6.418, 13.859], [0.934, 4.253, 5.918], [3.738, 0.235, 17.559], [4.21, 3.451, 8.71], [8.258, 0.535, 9.278], [6.181, 0.768, 11.684], [0.771, 9.61, 9.002], [6.722, 9.737, 11.388], [0.987, 2.714, 5.297], [4.512, 3.539, 10.304], [1.383, 4.032, 7.448], [1.86, 5.415, 5.285], [4.829, 0.07, 7.573], [1.178, 3.186, 9.902], [8.282, 1.696, 10.439], [2.594, 0.757, 6.369], [7.766, 3.491, 6.365], [5.96, 1.542, 15.014], [0.278, 0.039, 5.489], [2.464, 6.873, 5.755], [5.614, 8.531, 11.405], [0.528, 1.597, 7.678], [0.078, 7.129, 10.678], [1.073, 1.298, 6.148], [4.819, 7.449, 19.779], [7.851, 6.862, 14.008], [3.65, 5.651, 19.501], [2.34, 8.932, 23.177], [0.87, 8.935, 21.784], [7.302, 4.875, 16.608], [8.841, 8.943, 21.576], [2.342, 1.93, 23.176], [9.127, 9.028, 19.431], [2.008, 4.803, 18.872], [9.454, 0.421, 17.683], [1.194, 10.683, 23.598], [4.982, 5.558, 17.931], [2.341, 5.428, 23.174], [10.258, 3.681, 22.061], [5.968, 2.022, 18.169], [7.595, 5.434, 23.161], [3.639, 7.181, 23.547], [5.004, 7.182, 22.071], [4.023, 1.734, 18.939], [3.638, 10.681, 23.552], [10.03, 7.12, 19.848], [1.907, 2.01, 18.831], [4.397, 6.015, 14.828], [8.841, 1.932, 21.579], [10.288, 3.672, 19.99], [0.873, 5.431, 21.778], [5.002, 10.682, 22.074], [6.277, 3.969, 18.319], [10.132, 0.178, 20.002], [4.451, 10.547, 19.917], [3.785, 8.073, 17.055], [3.587, 8.936, 21.591], [1.079, 7.983, 16.027], [2.381, 7.272, 19.283], [8.303, 3.527, 18.475], [9.981, 5.468, 17.617], [6.116, 8.933, 21.778], [5.005, 3.681, 22.071], [2.014, 3.84, 17.167], [2.143, 5.868, 16.589], [6.119, 1.93, 21.784], [9.634, 8.165, 17.645], [10.26, 7.182, 22.06], [6.21, 7.318, 18.313], [8.892, 7.186, 23.529], [6.448, 10.68, 23.596], [7.594, 8.934, 23.163], [8.844, 5.434, 21.576], [6.453, 6.03, 15.156], [1.194, 3.682, 23.598], [8.89, 10.685, 23.54], [3.59, 1.929, 21.59], [9.774, 4.409, 14.834], [0.907, 7.031, 17.946], [4.511, 3.798, 12.987], [7.596, 1.931, 23.167], [10.256, 10.685, 22.064], [3.639, 3.678, 23.547], [9.137, 8.451, 13.542], [-0.008, 1.924, 19.035], [6.119, 5.434, 21.777], [6.449, 3.686, 23.592], [1.197, 7.18, 23.592], [1.33, 9.273, 18.203], [8.889, 3.684, 23.532], [3.312, 9.14, 18.835], [3.59, 5.428, 21.591], [9.118, 5.23, 19.497], [0.872, 1.933, 21.782], [6.45, 7.184, 23.591], [7.275, 9.013, 18.804], [7.26, 5.859, 19.168], [2.905, 9.084, 14.47], [7.132, 0.53, 16.953], [8.221, 2.376, 15.795], [10.106, 3.813, 11.888], [0.538, 2.577, 13.655], [5.272, 5.8, 11.68], [10.432, 9.677, 16.626], [9.068, 9.414, 15.34], [3.733, 2.971, 17.156], [0.135, 2.909, 17.11], [8.584, 5.037, 12.84], [1.019, 5.801, 10.544], [2.259, 3.603, 14.986], [6.871, 4.112, 14.236], [1.134, 0.197, 15.532], [9.116, 4.018, 16.489], [4.827, 3.773, 19.838], [3.043, 4.793, 13.797], [6.446, 7.538, 16.376], [3.745, 1.289, 15.479], [2.879, 7.424, 15.5]]}, "run_times": ["melt and quench of 2 cells with the learned potential PET-MAD, 64 runs (166 atoms): 2,098 to 5,606 s each on 4 vCPUs (AMD EPYC, Intel Xeon).", "r²SCAN relaxation, 128 runs (166 atoms): 123 to 838 s each on 16 vCPUs (AMD EPYC, Intel Xeon).", "HSE06 single point, 4 runs (166 atoms): 647 to 908 s each on 16 vCPUs (AMD EPYC, Intel Xeon)."]}